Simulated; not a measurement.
{"formula": "YPt5Al2", "space_group": "I4/mmm", "property": "vacancy", "of": {"defect": "Al vacancy", "charge": 0}, "method": {"name": "r²SCAN supercell, relaxed in a fixed cell", "program": "dft", "known_error": "In 25 pure metals the vacancy's energy was 0.3 eV from the measured one on average and up to 1.1 eV off; no alloy or metallic compound was checked, and of magnetic compounds only two oxides, whose O vacancies were 0.3 and 0.9 eV too high."}, "notes": ["It is in a supercell of 72 atoms that repeats every 11.5 Å.", "In the compound the chemical potential of Al is at most its element's, and wherever it is lower, the vacancy costs less by as much.", "The values leave out spin–orbit coupling."], "caution": "Some of these results are doubtful; see the notes after them.", "values": {"formation_energy_with_its_atom_put_in_its_element_eV": 2.39, "the_same_with_no_atom_moved_eV": 2.6, "element_as": "fcc Al (space group Fm-3m)", "change_of_net_moment_muB": 0.0}, "structure": {"cell": {"a": 4.092, "c": 15.086}, "sites": [["Y", "2a", 0, 0, 0], ["Pt", "2b", 0, 0, 0.5], ["Pt", "8g", 0, 0.5, 0.1443], ["Al", "4e", 0, 0, 0.2522]], "relaxed_in": "r²SCAN", "starting_structure": "a calculated one from the Materials Cloud three-dimensional crystals database, as copied in the data set Massive Atomic Diversity"}, "ground_state": {"method": "r²SCAN", "program": "dft", "energy_above_hull_meV_per_atom": 0, "magnetic_order": "none"}, "notes_on_the_results": {"notes": ["The energy with no atom moved is rough, since it adds the gain by relaxing as found on the relaxation's coarser k-points.", "Relaxing moves the nearest atoms: 8 Pt by 0.02 Å inwards on average; 4 Al by 0.10 Å inwards.", "The final run's finer k-points raised the vacancy's energy by 0.20 eV, which is included. A learned potential (PET-OMat) gave DFT its first guess, and found no other low minimum by pushing the atoms around this vacancy."]}, "run_times": {"this_property": ["The learned potential PET-OMat, relaxations of a supercell with a vacancy (71 atoms, 1 defect position): 20 s on 16 vCPUs (Intel Xeon).", "r²SCAN relaxation in a fixed cell, 2 runs (16 k-points, 4 steps): 36 s (71 atoms) and 43 s (72 atoms) on 16 vCPUs (AMD EPYC).", "r²SCAN single point, 4 runs (71 atoms): from 27 s (16 k-points) to 97 s (5×5×5 k-mesh) on 16 vCPUs (AMD EPYC), summing to 3.7 min.", "r²SCAN single point, 2 runs (8 atoms): 8 s (144 k-points) and 16 s (1,125 k-points) on 4 vCPUs (AMD EPYC).", "Together these used 88 vCPU-minutes.", "Its runs, timed or not, include those on the perfect crystal, but not any shared ones behind its element's energy."]}}